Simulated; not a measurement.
{"material": "amorphous SiO₂/largely crystalline HfO₂ with an oxide layer of 50% Nb and 50% Tm, at 10.9×10¹⁴ cations/cm²", "family": "thinner and thicker dipole layers between amorphous silica and largely crystalline hafnia", "design": {"dopant": "Nb", "codopant": "Tm", "share": 50, "cations": 12}, "added_cations_1e14_per_cm2": {"Nb": 5.44, "Tm": 5.44}, "method": "Learned potentials made this structure. NEP89 quenched the two films, and PET-MAD relaxed them, and then, with every mass set to 25 u, melted the middle of the stack at 5000 K, held it at 3200 K for 4.5 ps, cooled it to 1400 K in 9 ps and then to 100 K, and relaxed it. r²SCAN in our DFT code at 500 eV (PAW, Γ point, dipole correction) then relaxed it for up to 12 steps, towards 0.12 eV/Å. Atoms tagged 0 stayed where the potentials put them, and those tagged 2 moved as one body. The undoped stacks' and crystalline oxides' values were calculated beforehand in our DFT code, with the same PAW files. A threshold shift is the vacuum step of a blank, which is the same stack with a layer of HfO₂, less this stack's. The learned potential is poor for open 4f shells, so it melted Lu in place of Tm, and only the DFT relaxation tells the two apart. There Tm is trivalent, with its 4f electrons held in the core, so their levels are left out of the gap. The blank's layer has as many cations as this one. What HSE06 adds to the blank is taken from a blank with eight. No cell was tested for whether bonds still join the silica to the hafnia.", "check_against_measurements": "At this dose the method failed its check. With La, Al and Y, mean shifts from the blank were 0.37 V off, where predicting no shift gives 0.29, though the three came out in the measured order. From the stack with no layer, which wasn't the check's zero, they were 0.20 V off. The measured values were interpolated or scaled from other doses, and the other elements and quantities are unchecked at this one. No measured shift was compared for Nb. No measured shift was compared for Tm.", "limits": "There is no silicon channel, gate metal or fixed charge, and the layer was put at the interface by hand. The potentials have no explicit long-range electrostatics. PET-MAD's energies favour large dipoles more than r²SCAN's do, so it probably exaggerates differences between layers. The slab's free faces can set its gap. The melt's height is fixed by an assumed volume for each oxide, which the added thickness mostly repeats.", "note": "This is one small glass. Its step scatters from glass to glass by 0.6 to 1.2 V, depending on the layer, so only the mean of many is a prediction. A state's shares are as our DFT code divides it among the atoms, and another division would give other shares.", "caution": "Some of these results are doubtful; see the notes after them.", "zero_of_the_shifts": "The blank only adds HfO₂ to HfO₂, which should shift nothing, yet its vacuum step lies 0.41 ± 0.05 V from that of the stack with no layer, for an unknown cause. So the zero of these shifts is unsure by about that much, and those from the blank were mostly more negative than the measured ones. This layer's mean shift is negative from the blank and positive from the stack with no layer, so the calculation doesn't show which way it moves a threshold.", "threshold_shift_of_all_cells_V": {"mean": -0.107, "standard_error": 0.078, "cells": 128, "mean_from_the_stack_with_no_layer": 0.303}, "r2SCAN": {"vacuum_step_hafnia_less_silica_eV": -1.98, "slab_gap_eV": 3.47, "highest_filled_state_shares": {"O": 0.95, "Si": 0.03, "Hf": 0.0, "Tm": 0.01, "Nb": 0.0}, "lowest_empty_state_shares": {"O": 0.34, "Si": 0.0, "Hf": 0.0, "Tm": 0.02, "Nb": 0.63}, "threshold_shift_V": 0.004, "largest_force_left_eV_per_angstrom": 0.096, "dopants": {"Nb": {"effective_coordination_number": 3.94, "oxygen_bond_angstrom": 1.863, "share_of_its_oxygens_on_Si": 0.23, "share_of_its_oxygens_on_Hf": 0.05}, "Tm": {"effective_coordination_number": 5.36, "oxygen_bond_angstrom": 2.194, "share_of_its_oxygens_on_Si": 0.25, "share_of_its_oxygens_on_Hf": 0.21}}, "Si_O_Si_bridges": 43, "oxygens_on_one_Si": 10, "O_O_bonds": 0}, "structure_from_the_learned_potentials": {"cell_angstrom": [10.5, 10.5, 31.0], "elements": "O O Si O Si O O O O O Si Si O O O O O O O Si O O Si O O O O O Si O O O O Si O Si O Si O O Si O O O Si O O O Si O Si Si Si Si Si O O O O O O O O O Si Si Si Si O Si O Si Hf O O O Hf Hf O O O O O O Hf Hf O O O O O O O O O O O O O O O Hf Hf O O Hf Hf O O Hf Hf O O O Hf O O Hf Hf Hf O Hf O O O O O Hf O O Hf Hf O Hf O O O O Hf Hf O O Hf Hf Tm O O O Tm O O O O O O Nb O Nb O Nb Tm O O O O Nb O O O O O O O Tm Nb Nb Tm Tm O O", "tags": "000100110111100000111011001101010000010101100100101111111100111110000000112212212121222121111221222222112111122221221122112121122211211112121112111111111111111111111111111111111111", "positions_angstrom": [[3.497, 2.172, 6.265], [4.709, 10.22, 8.592], [0.591, 2.062, 8.627], [7.519, 2.613, 9.108], [2.102, 1.363, 6.275], [1.678, 7.81, 5.167], [0.695, 1.657, 10.169], [3.356, 3.172, 10.925], [9.574, 1.588, 8.283], [8.358, 0.662, 10.628], [7.088, 4.018, 9.69], [8.852, 4.227, 12.144], [5.374, 0.812, 10.981], [1.025, 2.388, 5.609], [9.637, 4.157, 6.358], [4.038, 8.484, 5.819], [7.383, 0.137, 8.234], [5.687, 0.768, 6.425], [4.618, 6.42, 10.736], [4.37, 3.386, 9.658], [9.45, 5.37, 13.188], [10.448, 8.305, 8.9], [4.317, 10.343, 10.162], [8.23, 4.626, 10.659], [1.365, 6.654, 7.547], [8.922, 6.267, 7.978], [7.777, 8.091, 9.634], [2.295, 7.206, 9.723], [2.509, 8.99, 5.925], [8.264, 9.038, 12.164], [2.26, 10.498, 5.4], [2.973, 0.719, 10.265], [4.19, 7.248, 8.196], [8.236, 1.189, 9.102], [9.948, 6.637, 5.632], [6.011, 10.142, 7.566], [7.526, 5.428, 5.938], [3.722, 6.317, 9.396], [5.747, 3.474, 6.34], [6.854, 0.597, 13.002], [4.978, 2.168, 6.879], [10.104, 3.208, 11.888], [9.44, 6.925, 10.798], [4.911, 2.234, 8.522], [9.001, 5.64, 6.486], [2.809, 2.372, 20.157], [5.216, 6.1, 6.3], [1.629, 1.094, 7.823], [10.462, 2.032, 12.942], [0.963, 3.523, 7.986], [5.392, 6.482, 12.172], [9.18, 7.328, 9.192], [5.321, 1.062, 12.583], [1.583, 0.616, 11.058], [8.069, 7.744, 11.238], [3.72, 4.753, 8.938], [5.174, 5.124, 13.021], [1.247, 9.568, 11.267], [6.573, 4.87, 8.392], [2.074, 9.091, 7.478], [1.148, 0.409, 15.174], [4.13, 8.955, 10.886], [9.439, 0.744, 12.995], [4.641, 7.585, 13.13], [8.194, 0.154, 12.152], [6.244, 4.941, 6.785], [4.938, 7.596, 6.827], [1.471, 7.997, 8.473], [6.199, 8.6, 7.1], [1.042, 6.544, 5.948], [1.518, 5.007, 5.665], [0.704, 3.779, 6.384], [9.815, 9.087, 21.622], [9.827, 2.472, 20.146], [6.348, 6.546, 24.018], [9.848, 4.023, 23.828], [6.354, 3.766, 21.668], [8.097, 5.431, 24.31], [8.093, 9.31, 25.764], [8.135, 10.462, 22.167], [6.348, 4.022, 23.826], [8.042, 5.17, 22.141], [2.847, 6.546, 24.02], [2.835, 3.385, 17.426], [4.597, 5.432, 24.31], [1.096, 0.183, 24.296], [8.1, 6.871, 25.83], [4.589, 10.153, 22.054], [9.846, 1.303, 24.01], [9.549, 9.618, 16.944], [9.752, 7.775, 19.996], [9.567, 6.843, 15.777], [4.569, 5.156, 22.023], [4.595, 9.311, 25.768], [4.597, 6.87, 25.833], [1.14, 5.181, 22.148], [6.344, 9.274, 23.814], [4.595, 4.057, 25.779], [9.847, 6.548, 24.008], [4.595, 1.615, 25.825], [9.847, 9.277, 23.812], [6.348, 8.021, 25.4], [1.054, 6.481, 20.441], [6.478, 10.422, 20.215], [2.847, 9.272, 23.814], [4.59, 6.174, 20.163], [9.839, 3.846, 21.706], [4.704, 1.154, 18.392], [2.618, 3.545, 14.07], [1.096, 5.431, 24.309], [9.847, 8.019, 25.395], [1.098, 4.057, 25.781], [1.096, 1.615, 25.827], [1.429, 1.37, 12.552], [2.847, 8.02, 25.401], [2.846, 1.298, 24.008], [4.595, 2.592, 21.91], [4.605, 1.16, 20.426], [9.847, 2.764, 25.408], [6.346, 2.764, 25.406], [0.708, 4.689, 16.114], [1.053, 1.284, 20.526], [8.095, 4.057, 25.782], [5.715, 3.438, 16.505], [2.845, 4.021, 23.825], [6.436, 5.055, 20.063], [6.021, 7.559, 20.56], [4.595, 0.182, 24.294], [1.092, 6.87, 25.83], [6.346, 1.298, 24.012], [8.129, 1.279, 20.563], [2.821, 3.786, 21.65], [8.096, 1.615, 25.828], [2.703, 9.156, 21.687], [1.049, 10.482, 22.15], [5.87, 6.91, 15.781], [1.006, 7.96, 21.848], [1.095, 9.31, 25.767], [8.047, 6.446, 20.43], [8.097, 0.185, 24.295], [3.961, 9.258, 15.797], [3.177, 7.568, 20.605], [6.473, 9.132, 21.696], [2.847, 2.764, 25.404], [2.47, 5.506, 17.516], [7.749, 3.428, 12.942], [4.101, 0.146, 13.227], [6.935, 6.839, 11.941], [2.556, 7.987, 11.837], [0.008, 1.827, 17.157], [2.588, 5.676, 12.285], [5.122, 2.488, 13.282], [1.077, 2.663, 21.987], [10.311, 2.641, 14.441], [8.11, 2.651, 22.026], [4.319, 2.338, 17.083], [8.135, 7.931, 21.887], [9.731, 0.68, 16.011], [3.527, 1.44, 15.69], [4.321, 7.515, 15.062], [9.72, 7.684, 17.772], [6.407, 2.374, 20.154], [8.04, 4.494, 15.757], [9.834, 5.288, 20.293], [7.962, 6.575, 18.354], [3.508, 4.146, 12.626], [9.836, 10.5, 20.175], [2.661, 5.099, 20.013], [4.56, 5.885, 18.18], [5.704, 3.82, 10.494], [3.096, 6.365, 15.67], [2.716, 10.432, 20.186], [2.302, 8.615, 13.914], [6.514, 5.485, 17.235], [2.828, 10.227, 14.576], [9.657, 5.188, 15.111], [1.53, 2.716, 15.717], [6.907, 2.792, 14.645], [1.1, 6.804, 18.406], [8.031, 1.282, 15.646]]}, "structure_after_r2SCAN": {"cell_angstrom": [10.5, 10.5, 31.0], "elements": "O O Si O Si O O O O O Si Si O O O O O O O Si O O Si O O O O O Si O O O O Si O Si O Si O O Si O O O Si O O O Si O Si Si Si Si Si O O O O O O O O O Si Si Si Si O Si O Si Hf O O O Hf Hf O O O O O O Hf Hf O O O O O O O O O O O O O O O Hf Hf O O Hf Hf O O Hf Hf O O O Hf O O Hf Hf Hf O Hf O O O O O Hf O O Hf Hf O Hf O O O O Hf Hf O O Hf Hf Tm O O O Tm O O O O O O Nb O Nb O Nb Tm O O O O Nb O O O O O O O Tm Nb Nb Tm Tm O O", "tags": "000100110111100000111011001101010000010101100100101111111100111110000000112212212121222121111221222222112111122221221122112121122211211112121112111111111111111111111111111111111111", "positions_angstrom": [[3.497, 2.172, 6.265], [4.709, 10.22, 8.592], [0.591, 2.062, 8.627], [7.499, 2.599, 9.113], [2.102, 1.363, 6.275], [1.678, 7.81, 5.167], [0.699, 1.657, 10.167], [3.342, 3.161, 10.883], [9.574, 1.588, 8.283], [8.368, 0.668, 10.628], [7.087, 4.013, 9.679], [8.899, 4.237, 12.068], [5.379, 0.818, 10.954], [1.025, 2.388, 5.609], [9.637, 4.157, 6.358], [4.038, 8.484, 5.819], [7.383, 0.137, 8.234], [5.687, 0.768, 6.425], [4.637, 6.407, 10.716], [4.374, 3.389, 9.637], [9.486, 5.399, 13.092], [10.448, 8.305, 8.9], [4.32, 10.344, 10.154], [8.272, 4.629, 10.592], [1.365, 6.654, 7.547], [8.922, 6.267, 7.978], [7.761, 8.097, 9.604], [2.295, 7.19, 9.709], [2.509, 8.99, 5.925], [8.219, 9.039, 12.141], [2.26, 10.498, 5.4], [2.977, 0.716, 10.259], [4.19, 7.248, 8.196], [8.236, 1.189, 9.102], [9.948, 6.637, 5.632], [6.011, 10.142, 7.566], [7.526, 5.428, 5.938], [3.72, 6.314, 9.388], [5.747, 3.474, 6.34], [6.832, 0.615, 12.989], [4.978, 2.168, 6.879], [10.134, 3.187, 11.858], [9.409, 6.931, 10.787], [4.911, 2.234, 8.522], [9.001, 5.64, 6.486], [2.52, 2.653, 19.955], [5.216, 6.1, 6.3], [1.629, 1.094, 7.823], [10.443, 1.997, 12.907], [0.963, 3.523, 7.986], [5.363, 6.492, 12.175], [9.174, 7.336, 9.179], [5.31, 1.079, 12.554], [1.578, 0.588, 11.021], [8.031, 7.746, 11.208], [3.725, 4.753, 8.92], [5.16, 5.135, 13.037], [1.229, 9.543, 11.176], [6.573, 4.87, 8.392], [2.074, 9.091, 7.478], [1.086, 0.522, 15.193], [4.13, 8.954, 10.865], [9.409, 0.721, 13.0], [4.571, 7.61, 13.078], [8.158, 0.153, 12.141], [6.244, 4.941, 6.785], [4.938, 7.596, 6.827], [1.471, 7.997, 8.473], [6.199, 8.6, 7.1], [1.042, 6.544, 5.948], [1.518, 5.007, 5.665], [0.704, 3.779, 6.384], [9.509, 9.403, 21.414], [9.486, 2.784, 19.93], [6.02, 6.846, 23.804], [9.52, 4.323, 23.614], [6.032, 4.072, 21.45], [7.77, 5.73, 24.096], [7.765, 9.61, 25.55], [7.82, 10.775, 21.962], [6.02, 4.321, 23.612], [7.713, 5.475, 21.934], [2.519, 6.845, 23.806], [2.773, 3.585, 17.289], [4.269, 5.731, 24.096], [0.768, 0.483, 24.082], [7.773, 7.171, 25.616], [4.264, 10.452, 21.846], [9.519, 1.602, 23.796], [9.322, 9.867, 16.769], [9.486, 8.069, 19.818], [9.519, 7.089, 15.576], [4.27, 5.453, 21.814], [4.267, 9.61, 25.554], [4.269, 7.17, 25.619], [0.831, 5.476, 21.945], [6.016, 9.574, 23.6], [4.268, 4.357, 25.565], [9.52, 6.848, 23.794], [4.267, 1.915, 25.611], [9.52, 9.576, 23.598], [6.02, 8.32, 25.186], [0.762, 6.788, 20.262], [6.188, 10.708, 20.023], [2.519, 9.571, 23.6], [4.289, 6.49, 19.974], [9.517, 4.136, 21.488], [4.454, 1.274, 18.259], [2.52, 3.574, 13.954], [0.768, 5.731, 24.095], [9.52, 8.318, 25.181], [0.77, 4.357, 25.567], [0.769, 1.914, 25.613], [1.403, 1.29, 12.55], [2.519, 8.32, 25.187], [2.518, 1.597, 23.794], [4.28, 2.893, 21.73], [4.273, 1.439, 20.26], [9.519, 3.064, 25.194], [6.019, 3.063, 25.192], [0.564, 4.806, 16.021], [0.722, 1.583, 20.264], [7.768, 4.356, 25.568], [5.637, 3.628, 16.465], [2.517, 4.321, 23.611], [6.155, 5.347, 19.817], [5.721, 7.848, 20.387], [4.267, 0.481, 24.08], [0.764, 7.169, 25.616], [6.019, 1.598, 23.798], [7.799, 1.581, 20.344], [2.509, 4.072, 21.439], [7.769, 1.914, 25.614], [2.372, 9.461, 21.477], [0.719, 10.801, 21.927], [5.717, 7.068, 15.693], [0.695, 8.272, 21.668], [0.768, 9.609, 25.553], [7.756, 6.761, 20.241], [7.769, 0.484, 24.081], [3.805, 9.4, 15.778], [2.865, 7.854, 20.442], [6.167, 9.432, 21.494], [2.519, 3.063, 25.19], [2.227, 5.698, 17.392], [7.775, 3.46, 12.854], [4.103, 0.19, 13.217], [6.912, 6.839, 11.933], [2.55, 7.972, 11.814], [-0.071, 1.988, 17.128], [2.602, 5.682, 12.193], [5.092, 2.543, 13.18], [0.754, 2.963, 21.733], [10.251, 2.613, 14.397], [7.777, 2.956, 21.805], [4.23, 2.502, 16.961], [7.835, 8.248, 21.684], [9.593, 0.947, 15.905], [3.471, 1.597, 15.567], [4.161, 7.672, 14.994], [9.487, 7.946, 17.582], [6.058, 2.674, 19.944], [7.915, 4.764, 15.644], [9.532, 5.583, 20.1], [7.72, 6.883, 18.189], [3.5, 4.147, 12.561], [9.506, 10.802, 19.956], [2.369, 5.375, 19.809], [4.296, 6.19, 18.019], [5.703, 3.825, 10.49], [2.94, 6.481, 15.532], [2.37, 10.708, 19.964], [2.27, 8.712, 13.86], [6.287, 5.674, 17.198], [2.725, 10.359, 14.516], [9.551, 5.394, 15.021], [1.46, 2.833, 15.656], [6.78, 3.065, 14.558], [0.851, 7.059, 18.238], [7.899, 1.605, 15.627]]}, "notes_on_the_results": {"known_limit": "Where our DFT code holds a lanthanide's 4f shell in the core, it uses pslibrary's PAW files with an added f projector. That projector was set by agreement with VASP, so a repeat in VASP isn't wholly independent. "}, "run_times": ["melt and quench of 2 cells with the learned potential PET-MAD, 64 runs (180 atoms): 2,581 to 5,042 s each on 4 vCPUs (AMD EPYC, Intel Xeon).", "r²SCAN relaxation in our DFT code, 128 runs (180 atoms): 157 to 736 s each on 16 vCPUs (AMD EPYC, Intel Xeon).", "HSE06 single point in our DFT code, 4 runs (180 atoms): 952 to 1,019 s each on 16 vCPUs (AMD EPYC)."]}